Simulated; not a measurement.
{"formula": "EuSc(BO3)2", "space_group": "R-3", "property": "electric field gradients and quadrupole couplings", "method": {"name": "r²SCAN", "program": "dft", "known_error": "In our tests on 74 crystals, none a known magnet or with a U, 83 quadrupole couplings lay typically 10% from the measured ones, but small ones can be far off, and in four salts with nearly degenerate d orbitals Fe's Mössbauer splittings were mostly 1.6 to 3 times too large."}, "notes": ["The gradients are for atoms at rest. Vzz is the tensor's principal value of largest size. A coupling is the size of eQVzz/h, for the isotope's tabulated quadrupole moment Q (Stone, IAEA, INDC(NDS)-0833, 2021).", "Spin–orbit coupling is left out, which can move the gradients at and beside Eu. In our tests it moved some heavy elements' by next to nothing, and Bi's in Bi₂Se₃ by over half.", "The remaining notes are on the crystal's structure and ground state.", "r²SCAN puts Eu's filled 4f levels too high, which narrows the gap of a compound of divalent Eu or closes it, and its volume can be 5% too small. It also binds trivalent Eu too weakly, by about 0.6 eV for each Eu atom beyond its usual error, in our test against measurement.", "Beside the open 4f shell of trivalent Ce, Eu or Yb, the gap in r²SCAN usually opens at the 4f levels, and was 4 to 8 times too narrow in our tests on five oxides.", "r²SCAN can choose the wrong magnetic order, or give one to a crystal that really has none."], "caution": "Some of these results are doubtful; see the notes after them.", "structure": {"cell": {"a": 4.906, "c": 16.209}, "sites": [["Eu", "3a", 0, 0, 0], ["Sc", "3b", 0, 0, 0.5], ["B", "6c", 0, 0, 0.2434], ["O", "18f", 0.0278, 0.2933, 0.2449]], "relaxed_in": "r²SCAN", "starting_structure": "a calculated one, made by putting other elements into a structure from the Materials Project or the Crystallography Open Database and relaxing it with the learned potential PET-OMat"}, "values": {"sites": {"Eu": {"Vzz_1e21_V_per_m2": null}, "Sc": {"Vzz_1e21_V_per_m2": -1.66, "asymmetry": 0.04, "isotope": "45Sc", "quadrupole_coupling_size_MHz": 8.83, "highest_NQR_line_MHz": 1.89}, "B": {"Vzz_1e21_V_per_m2": 2.73, "asymmetry": 0.01, "Vzz_axis": "along c", "isotope": "11B", "quadrupole_coupling_size_MHz": 2.68, "highest_NQR_line_MHz": 1.34}, "O": {"Vzz_1e21_V_per_m2": -5.36, "asymmetry": 0.89, "isotope": "17O", "quadrupole_coupling_size_MHz": 3.32, "highest_NQR_line_MHz": 0.894}}}, "ground_state": {"method": "r²SCAN", "program": "dft", "energy_above_hull_meV_per_atom": 22, "magnetic_order": "ferromagnetic", "kind_of_order_is_decided_in_this_method": false}, "notes_on_the_results": {"notes": ["In 10²¹ V/m², Vzz comes out as −8.81 (asymmetry 0.76) at Eu. That isn't given as a value, since the f shell isn't half full, and this calculation can't be relied on for which of its orbitals are filled.", "By Löwdin's projections, B's p orbital along the axis of Vzz holds 0.52 electrons, and the two across it 0.64 each on average. These counts move charge from anions to cations, so they compare only between sites with like neighbours, and to about 0.03 electron. In our tests an imbalance of under 0.2 electron followed the gradient poorly.", "The gradients are those of the magnetic state, whose order, uneven filling of the orbitals or slight distortion can give a site a gradient or an asymmetry that the structure's symmetry forbids. Where it makes a site's atoms differ, the largest is given. Vzz runs from −5.36 to +4.93 at O. An NQR line leaves out the hyperfine field of that order, which would split it.", "Where the asymmetry is near 1, Vzz's sign and axis say little.", "The remaining notes are on the crystal's structure and ground state.", "Its Eu has a moment of about 6 μB, which marks it as trivalent, or nearly so. The real trivalent ion has no moment in its ground state, since its orbital moment, which is left out here, cancels its spin. r²SCAN also puts its one empty majority-spin 4f level at or just above the Fermi level, which closes any real gap or makes it far too narrow.", "The magnetic order is undecided, since the lowest states are too close to rank with confidence.", "A distortion to a lower symmetry strains the crystal by up to 0.9% and shifts atoms by up to 0.02 Å, which is averaged out in the structure that is given."]}, "run_times": {"this_property": ["r²SCAN single point with electric field gradients (10 atoms, 360 k-points, spin-polarised): 67 s on 16 vCPUs (Intel Xeon).", "r²SCAN single point (10 atoms, 360 k-points, spin-polarised): 61 s on 16 vCPUs (Intel Xeon).", "Together these used 34 vCPU-minutes."]}}